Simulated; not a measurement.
{"formula": "La2Zn3Ge6", "space_group": "Cmcm", "property": "optical response and colour of a metal", "method": {"name": "r²SCAN", "program": "dft", "known_error": "In our tests on 21 metals, its reflectance near 633 nm missed the measured one by 4 percentage points in the median, but by 19 to 28 in copper, TiN and AuAl₂, and in an earlier test by 38 in VN."}, "notes": ["The spectrum is that of independent particles, without local fields or spin–orbit coupling. The free electrons' damping isn't calculated, but taken as 0.1 eV. The transitions between bands are smeared by 0.1 eV, and their lifetimes, which would smooth peaks and dips, are left out.", "A reflectance is a flat surface's at normal incidence, and the colour is that of its mirror reflection in daylight. They and ε are means over polarisations. The film is free-standing and has that mean ε, and the sunlight is AM1.5G. The sphere is far smaller than the wavelength, and a value for a range is a mean over photon energy.", "r²SCAN misplaces the f levels of La, so the transitions from or to them are unreliable.", "The lowest plasmon is taken as the first energy at which ε₁ rises through zero with an ε₂ under 2, or under 5 if that zero is sharp. The strongest peak of energy loss can lie far higher. Over 8 eV ε₁ often grazes zero, so the plasmon can be many eV wide, and another zero could have counted. Its energy hasn't been tested against measurement."], "values": {"unscreened_plasma_energy_of_free_electrons_eV": 2.48, "least_unscreened_plasma_energy_over_polarisations_eV": 1.37, "polarisation_of_plasmon_and_onset": "along c", "lowest_plasmon_eV": 14.63, "interband_onset_eV": null, "reflectance_percent": {"450 nm": 56, "550 nm": 57, "633 nm": 56, "650 nm": 55}, "permittivity_at_633_nm": {"ε1": 14, "ε2": 30}, "interband_ε2": {"0.5 eV": 21, "0.75 eV": 18, "1 eV": 21, "1.25 eV": 24, "1.5 eV": 28, "2 eV": 30, "3 eV": 24, "5 eV": 9.3}, "colour_CIELAB": {"L*": 80, "a*": -1, "b*": 0, "C*": 1}, "sunlight_absorbed_by_an_opaque_piece_percent": 45, "daylight_through_a_10_nm_film_percent": 14, "width_of_hyperbolic_range_eV": 0.0, "absorption_of_a_small_sphere_in_water_um2_per_um3": {"400 to 700 nm": 8.8, "700 to 1350 nm": 2.9}, "mean_interband_ε2_from_800_to_2500_nm": 22}, "structure": {"cell": {"a": 6.005, "b": 24.912, "c": 6}, "sites": [["La", "4c", 0, 0.1057, 0.25], ["La", "4c", 0, 0.3943, 0.25], ["Zn", "4c", 0, 0.6615, 0.25], ["Zn", "8e", 0.2405, 0, 0], ["Ge", "4c", 0, 0.5583, 0.25], ["Ge", "4c", 0, 0.9361, 0.25], ["Ge", "16h", 0.2126, 0.202, 0.5376]], "relaxed_in": "r²SCAN", "starting_structure": "a measured one from the Crystallography Open Database"}, "ground_state": {"method": "r²SCAN", "program": "dft", "energy_above_hull_meV_per_atom": 0, "magnetic_order": "none"}, "notes_on_the_results": {"notes": ["The free electrons' plasma energy is 2.48 eV (2.8 along a, 1.4 along b and 2.9 along c). The plasmon is given for light polarised along c, where the crystal conducts best. That polarisation's ε₁ first rises through zero at 0.54 eV, but with an ε₂ of 26 that is too damped to count as a plasmon. The lowest zero that is sharp, or has little loss, is the plasmon at 14.63 eV.", "Up to 8 eV, the mean ε₂ of the transitions between bands has a local peak of 31 at 2.1 eV. For light polarised along c, the ε₂ of the transitions between bands is already over 1 at 0.3 eV, the lowest energy that is looked at, so no onset is given. A clear window, in which it stays under 1 just above the plasmon, is looked for only where the plasmon lies under 5 eV.", "At 633 nm, depending on the polarisation, it reflects 57% along a, 53% along b and 56% along c, a contrast of 4 points.", "The absorption of a small sphere of it in water has no strong, clear peak between 0.5 and 5 eV, but rises to 54 μm² per μm³ by 5 eV. The sphere's plasmon needs ε₁ near −3.5 and a small ε₂.", "From 2.52 eV to 3.37 eV, ε₁ is negative for one polarisation and positive for another, and that is the widest of several such stretches. But to count as hyperbolic it has to be larger in size than ε₂ in both, and no such range is 0.05 eV wide. Within that stretch it comes nearest at 3.10 eV, where ε is −3.9 + 27i along a, 3.1 + 22i along b and −3.6 + 25i along c."]}, "run_times": {"this_property": ["r²SCAN single point with independent-particle optics (22 atoms, 128 k-points, 176 empty bands): 2.3 h on 16 vCPUs (AMD EPYC)."]}}